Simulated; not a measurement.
{"formula": "GePSe", "space_group": "Pnna", "property": "electric field gradients and quadrupole couplings", "method": {"name": "r²SCAN+rVV10", "program": "dft", "known_error": "In our tests on 74 crystals, 83 quadrupole couplings of various elements lay typically 10% from the measured ones, and within 25% four times in five, though small ones can be far off."}, "notes": ["The gradients are for atoms at rest. Vzz is the tensor's principal value of largest size. A coupling is the size of eQVzz/h, for the isotope's tabulated quadrupole moment Q (Stone, IAEA, INDC(NDS)-0833, 2021). A site's number counts its element's sites in the structure's order.", "The remaining notes are on the crystal's structure and ground state.", "The gap in r²SCAN+rVV10 is typically 20 to 30% too narrow, by our tests."], "structure": {"cell": {"a": 4.96, "b": 9.888, "c": 11.934}, "sites": [["Ge", "4c", 0.25, 0, 0.229], ["Ge", "4d", 0.7133, 0.25, 0.25], ["P", "8e", 0.0863, 0.5764, 0.856], ["Se", "8e", 0.0733, 0.6644, 0.393]], "relaxed_in": "r²SCAN+rVV10", "starting_structure": "a guess, made by putting other elements into another crystal's structure, and relaxing or resizing it with learned potentials"}, "values": {"sites": {"Ge1": {"Vzz_1e21_V_per_m2": -3.9, "asymmetry": 0.57, "Vzz_axis": "at 74° to its shortest bond (to Se)", "isotope": "73Ge", "quadrupole_coupling_size_MHz": 18.5, "highest_NQR_line_MHz": 3.0}, "Ge2": {"Vzz_1e21_V_per_m2": -6.01, "asymmetry": 0.13, "Vzz_axis": "at 28° to its shortest bond (to P)", "isotope": "73Ge", "quadrupole_coupling_size_MHz": 28.5, "highest_NQR_line_MHz": 4.74}, "P": {"Vzz_1e21_V_per_m2": -7.53, "asymmetry": 0.42}, "Se": {"Vzz_1e21_V_per_m2": -36.6, "asymmetry": 0.26}}}, "ground_state": {"method": "r²SCAN+rVV10", "program": "dft", "energy_above_hull_meV_per_atom": 0, "magnetic_order": "none"}, "notes_on_the_results": {"notes": ["By Löwdin's projections, Ge1's p orbital along the axis of Vzz holds 0.84 electrons, and the two across it 0.76 each on average; Ge2's p orbital along the axis of Vzz holds 0.84 electrons, and the two across it 0.76 each on average. These counts move charge from anions to cations, so they compare only between sites with like neighbours, and to about 0.03 electron. In our tests an imbalance of under 0.2 electron followed the gradient poorly."]}, "run_times": {"this_property": ["r²SCAN+rVV10 single point with electric field gradients (24 atoms, 72 k-points): 19 s on 16 vCPUs (AMD EPYC).", "r²SCAN+rVV10 single point (24 atoms, 72 k-points): 29 s on 16 vCPUs (AMD EPYC).", "Together these used 13 vCPU-minutes."]}}